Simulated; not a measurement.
{"formula": "Mg3Pd2PtZn3", "space_group": "P-62m", "property": "optical response and colour of a metal", "method": {"name": "r²SCAN", "program": "dft", "known_error": "In our tests on 21 metals, its reflectance near 633 nm missed the measured one by 4 percentage points in the median, but by 19 to 28 in copper, TiN and AuAl₂, and in an earlier test by 38 in VN."}, "notes": ["The spectrum is that of independent particles, without local fields or spin–orbit coupling. The free electrons' damping isn't calculated, but taken as 0.1 eV. The transitions between bands are smeared by 0.1 eV, and their lifetimes, which would smooth peaks and dips, are left out.", "A reflectance is a flat surface's at normal incidence, and the colour is that of its mirror reflection in daylight. They and ε are means over polarisations. The film is free-standing and has that mean ε, and the sunlight is AM1.5G. The sphere is far smaller than the wavelength, and a value for a range is a mean over photon energy. The dip is the lowest clear local minimum from 390 to 750 nm, and its place is only rough.", "The lowest plasmon is taken as the first energy at which ε₁ rises through zero with an ε₂ under 2, or under 5 if that zero is sharp. The strongest peak of energy loss can lie far higher. Over 8 eV ε₁ often grazes zero, so the plasmon can be many eV wide, and another zero could have counted. Its energy hasn't been tested against measurement."], "values": {"unscreened_plasma_energy_of_free_electrons_eV": 6.04, "least_unscreened_plasma_energy_over_polarisations_eV": 5.48, "polarisation_of_plasmon_and_onset": "across c", "lowest_plasmon_eV": 12.28, "interband_onset_eV": null, "reflectance_percent": {"450 nm": 46, "550 nm": 63, "633 nm": 67, "650 nm": 68}, "permittivity_at_633_nm": {"ε1": -8.4, "ε2": 9.2}, "dip_in_reflectance": {"wavelength_nm": 420, "reflectance_percent": 44}, "interband_ε2": {"0.5 eV": 91, "0.75 eV": 55, "1 eV": 34, "1.25 eV": 21, "1.5 eV": 13, "2 eV": 8.8, "3 eV": 10, "5 eV": 5.2}, "plasmonic_quality_−ε1/ε2_at_633_nm": 0.91, "colour_CIELAB": {"L*": 83, "a*": -2, "b*": 15, "C*": 15}, "sunlight_absorbed_by_an_opaque_piece_percent": 30, "daylight_through_a_10_nm_film_percent": 39, "width_of_hyperbolic_range_eV": 0.0, "absorption_of_a_small_sphere_in_water_um2_per_um3": {"400 to 700 nm": 24, "700 to 1350 nm": 4.3}, "mean_interband_ε2_from_800_to_2500_nm": 40}, "structure": {"cell": {"a": 7.511, "c": 2.863}, "sites": [["Mg", "3f", 0.2963, 0, 0], ["Pd", "2c", "1/3", "2/3", 0], ["Pt", "1b", 0, 0, 0.5], ["Zn", "3g", 0.628, 0, 0.5]], "relaxed_in": "r²SCAN", "starting_structure": "a calculated one from the Alexandria database"}, "ground_state": {"method": "r²SCAN", "program": "dft", "energy_above_hull_meV_per_atom": 101, "magnetic_order": "none"}, "notes_on_the_results": {"notes": ["The free electrons' plasma energy is 6.04 eV (6.3 across c and 5.5 along c). The plasmon is given for light polarised across c, where the crystal conducts best. With the transitions between bands, the lowest plasmon lies at 12.28 eV, where that polarisation's ε₁ rises through zero and ε₂, with the free electrons' part, is 1.5.", "Up to 8 eV, the mean ε₂ of the transitions between bands has a local peak of 11 at 3.6 eV. For light polarised across c, the ε₂ of the transitions between bands is already over 1 at 0.3 eV, the lowest energy that is looked at, so no onset is given. A clear window, in which it stays under 1 just above the plasmon, is looked for only where the plasmon lies under 5 eV.", "At 633 nm, by axis, ε is −14 + 7.7i across c and 3.5 + 12i along c. Depending on the polarisation, it reflects 80% across c and 42% along c, a contrast of 38 points.", "Between 0.5 and 5 eV, a small sphere of it in water absorbs with its most prominent peak at 2.57 eV, where its cross-section for each volume is 37 μm² per μm³ and ε is −3.9 + 5.8i for the polarisation that absorbs most. By 5 eV that cross-section has risen further, to 103. The sphere's plasmon needs ε₁ near −3.5 and a small ε₂.", "From 1.78 eV to 2.56 eV, ε₁ is negative for one polarisation and positive for another. But to count as hyperbolic it has to be larger in size than ε₂ in both, and no such range is 0.05 eV wide. Within that stretch it comes nearest at 2.08 eV, where ε is −12 + 7.3i across c and 4.6 + 14i along c."]}, "run_times": {"this_property": ["r²SCAN single point with independent-particle optics (9 atoms, 540 k-points, 121 bands, k·p interpolation between the k-points): 68 s on 4 vCPUs (AMD EPYC)."]}}